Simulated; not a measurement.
{"material": "amorphous Zn₇₄Ge₂₆ oxide", "nominal_atomic_percent": {"Ge": 11.5, "O": 55.75, "Zn": 32.74}, "how_its_cells_were_made": "The learned potential PET-MAD-S 1.6 cooled 6 melts of about 100 atoms (starting temperature 3100 to 3700 K) at 69 to 81 K/ps, with its pressure corrected to DFT's, to 45% of their starting temperature, and then to 300 K in a few ps. VASP, in r²SCAN+rVV10 without spin, then relaxed each glass's atoms and volume at 0 K. Springs kept the hot anions from pairing. So fast a quench leaves more disorder than a real glass has, and the composition may really crystallise or unmix.", "cell": "Number 5 of 5. One cell's values scatter about the glass's.", "atoms_in_the_cell": {"Ge": 12, "O": 57, "Zn": 33}, "structure": {"method": "A learned potential's quench, last relaxed in r²SCAN+rVV10 by our DFT code.", "cubic_cell_side_angstrom": 10.714, "positions_angstrom": {"Ge": [[2.45, 9.5, 5.67], [5.56, 8.74, 2.4], [1.76, 8.92, 2.94], [8.55, 0.37, 6.42], [0.02, 5.48, 9.14], [8.72, 0.29, 0.49], [5.91, 7.9, 7.95], [5.08, 2.94, 8.77], [3.29, 2.77, 0.69], [9.77, 5.52, 4.79], [2.0, 9.06, 8.8], [4.29, 7.67, 10.32]], "O": [[3.25, 5.49, 3.83], [5.57, 7.89, 6.01], [0.47, 9.81, 9.09], [6.04, 8.05, 9.89], [0.16, 8.8, 3.64], [4.26, 6.15, 0.46], [5.87, 4.06, 2.14], [3.99, 5.36, 6.39], [5.43, 10.13, 3.52], [10.65, 6.75, 5.7], [8.34, 6.28, 4.07], [8.23, 9.09, 4.38], [2.65, 8.03, 4.64], [8.63, 3.94, 2.22], [1.45, 9.83, 1.37], [4.29, 7.28, 8.5], [2.48, 10.33, 3.82], [1.57, 5.12, 8.4], [2.81, 3.88, 1.94], [9.61, 1.21, 5.29], [3.19, 10.26, 9.29], [1.82, 7.33, 2.13], [3.67, 2.82, 7.74], [8.65, 1.26, 7.96], [0.92, 10.22, 6.07], [9.41, 4.67, 8.31], [4.29, 8.85, 1.11], [9.0, 9.43, 6.91], [9.29, 3.93, 5.36], [10.49, 7.2, 9.31], [3.85, 10.43, 6.15], [9.24, 10.52, 2.08], [3.77, 1.26, 1.47], [1.72, 2.96, 5.18], [0.53, 2.21, 7.66], [7.3, 1.27, 0.33], [0.23, 2.32, 2.54], [6.9, 0.65, 5.83], [10.13, 1.27, 0.0], [8.43, 9.72, 9.98], [2.4, 7.89, 10.1], [4.44, 2.34, 4.51], [0.01, 4.85, 0.09], [5.56, 7.26, 3.34], [6.12, 9.65, 7.81], [7.55, 5.79, 0.06], [9.52, 7.43, 1.18], [6.24, 4.3, 4.97], [6.32, 4.01, 8.23], [0.24, 5.21, 3.5], [7.06, 6.58, 7.63], [5.53, 1.29, 8.9], [7.48, 1.81, 3.39], [2.23, 8.31, 7.23], [1.91, 2.5, 10.38], [4.62, 3.48, 10.41], [7.14, 8.94, 1.74]], "Zn": [[1.93, 3.18, 8.52], [6.37, 2.33, 4.92], [7.69, 5.28, 8.95], [3.11, 5.89, 1.94], [7.09, 7.58, 4.78], [4.3, 6.76, 4.89], [3.4, 3.51, 5.88], [9.22, 5.5, 1.28], [5.67, 9.85, 5.61], [0.38, 0.53, 2.03], [10.56, 0.92, 8.85], [1.51, 6.45, 4.29], [5.95, 5.16, 6.64], [1.44, 3.6, 3.43], [7.25, 4.8, 3.38], [3.96, 0.83, 3.45], [10.15, 8.76, 5.45], [7.73, 7.84, 0.21], [7.17, 2.65, 1.64], [9.3, 2.61, 3.72], [2.82, 6.35, 7.56], [4.52, 4.03, 3.53], [9.59, 8.77, 8.61], [9.63, 3.15, 7.1], [0.63, 7.69, 0.52], [9.14, 8.49, 2.72], [7.59, 10.65, 3.45], [0.15, 3.01, 0.68], [5.85, 5.1, 0.55], [7.14, 0.28, 9.0], [0.85, 1.42, 5.79], [3.15, 10.43, 0.52], [4.41, 0.12, 7.92]]}}, "density": {"method": "The volume that VASP's r²SCAN+rVV10 gave after the learned potential's quench.", "known_error": "It was 4% from the measured density (root mean square) in 45 oxide glasses and dense films.", "g_per_cm3": 5.32}, "thermal_conductivity": {"method": "Calculated by the harmonic theory of Allen and Feldman, in r²SCAN+rVV10 without spin, by our plane-wave PAW DFT code. That relaxed the cell's atoms again at its volume, to 0.003 eV/Å, and found its force constants by perturbation theory, at 500 eV and Γ. They were interpolated to 4×4×4 wavevectors, with the long-ranged forces of the Born charges. A mode's diffusivity sums its couplings to the others by the heat flux, and we gave that sum's delta function a Gaussian's standard deviation of 0.96 meV, which is four spacings of the lower half of the modes. The modes have Bose–Einstein statistics, and the structure is frozen at every temperature. Anharmonicity, the long free paths of sound waves, any electrons' heat and a film's interfaces are left out.", "known_error": "It usually reads low, and it failed its check on films. For about 55 bulk oxide glasses at room temperature, it gave a median 0.8 of the measured value, and 0.65 to 1.1 for eight in ten. About a quarter of those were measured as diffusivities, which we multiplied by our own heat capacities. For 19 oxide and nitride films the median was 0.8 too, but that range was 0.5 to 1.6, and it predicted the changes between one laboratory's films no better than assuming none. In–Zn and In–Ga–Zn oxides read 0.45 to 0.75, and no oxide of Hf or Zr could be checked. Other temperatures are nearly unchecked, and the cold values can be much lower still, as Si₃N₄'s was at 100 K.", "at_300_k_w_per_m_k": 0.756, "along_x_y_and_z_at_300_k_w_per_m_k": [0.711, 0.787, 0.77], "by_temperature_w_per_m_k": {"100 K": 0.454, "150 K": 0.582, "200 K": 0.664, "250 K": 0.719, "300 K": 0.756, "400 K": 0.801, "500 K": 0.826, "600 K": 0.841}}, "dielectric_response": {"method": "Perturbation theory in r²SCAN+rVV10 by our DFT code, on a shifted 2×2×2 mesh, with the ions' part from the harmonic modes at Γ. One soft mode can dominate that part in a cell.", "known_error": "These weren't themselves checked against measurements. In 356 oxide cells both constants were a median 2% above those of a method in VASP, whose static constant erred by about 25% against measured oxides. That one was 1.6 to 1.8 times too high for five of nine films with much La or Zr, and only 0.4 to 0.6 of the four highest measured constants, those of Nb₂O₅, SrTa₂O₆, LaLuO₃ and a bismuth borate.", "electronic_dielectric_constant": 3.8, "static_dielectric_constant": 12.1, "mean_born_charges_e": {"Ge": 3.32, "O": -1.94, "Zn": 2.15}}, "notes_on_the_results": {"remarks": ["One melt gave no relaxation. The relaxation stalled."]}, "run_times": ["r²SCAN+rVV10 relaxation, perturbation theory with a field and Allen–Feldman sums in our DFT code (102 atoms): 666 s on 16 vCPUs (AMD EPYC)."]}